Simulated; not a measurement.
{"step": "Mo(cyclo[CCHCHCHCH])(CO)2(NO)* → Mo(CO)2(NO)* + cyclo[CCHCHCHCH]*", "face": "Mo(321)", "about": "Part of a network of reactions for the thermal atomic layer deposition of Mo on itself. The slab was cut from the crystal at rev-vdW-DF2's lattice (a = 3.149 Å), and is 8.2 Å thick, with its lowest 45% of atoms held. It has narrow (110) terraces, between close-packed steps. In rev-vdW-DF2's tests of this slab with Cl, CO and an adatom, a finer k-mesh than the energies' moved an energy of adsorption by up to 0.02 eV (0.9%), a wider cell (where the site was the same) by 0.010 eV (0.5%), and more held layers by 0.007 eV (0.4%), where the percentages are of those energies' mean size.", "method": "Plane-wave PAW DFT in our DFT code. rev-vdW-DF2 made the structures and vibrations, from starts that learned potentials proposed, and r²SCAN+rVV10, optB88-vdW and RPBE are single points on those structures. optB88-vdW is close kin to rev-vdW-DF2, so their agreement shows little, and RPBE has no dispersion, so it binds large fragments too weakly. A star marks what is adsorbed. Each fragment is alone in its cell on a clean face, where a film that grows is crowded and rough. Energies are electronic, with no zero-point energy unless they say so. The slab is Mo99, with its lowest 45 atoms held, in a cell of 1.67 nm² by 25 Å, with a dipole correction. Its k-mesh is 2×2 shifted for structures and 2×2 shifted for energies, which are extrapolated from a Gaussian smearing of 0.2 eV. Each energy had a search for lower electronic states. rev-vdW-DF2's also tested for a magnet, and the other methods have spin only where it found one. Wavenumbers are with the slab held still, so by the reduced mass the stretch of a bond to one of its atoms is too low, by up to about half where that atom is much the lighter. Reactants and products are each at their lowest found, and apart, from runs that aren't among those timed here. Atoms count as bonded within 1.22 times the sum of their covalent radii plus 0.1 Å, and hollows of different stacking aren't told apart.", "search": "The learned potential PET-MAD began 64 scans, and refined the lowest. Another learned potential climbed from 32 copies of the lowest tops. A second search began from a low pose of Mo(cyclo[CCHCHCHCH])(CO)2(NO)* that DFT had relaxed. DFT tried 2 of the lowest paths, and a lower one may exist. Moves between sites and conformers are taken to be faster than the step. One calculator jumped between all these structures, which is the likely cause of any warning on its trajectory's energy.", "known_errors": ["Against 15 barriers of small molecules on Ru, Rh, Ir and NiAl, derived from measurements (three are those of functionals that match molecular beams, one of them RPBE), the mean absolute error was 0.41 eV (46% of the mean size) in rev-vdW-DF2, 0.50 (55%) in r²SCAN+rVV10, 0.35 (39%) in optB88-vdW and 0.16 (18%) in RPBE. On average rev-vdW-DF2 put the 7 from the gas 0.56 eV (77%) too low, the 5 splittings on the surface 0.29 eV (31%) too low and the 3 recombinations 0.28 eV (22%) too high. In rev-vdW-DF2, 29 differences between them of over 0.2 eV (0.87 on average) were 58% off, and 86% had the right sign. So rev-vdW-DF2 missed our pass mark (0.2 eV and 25%, with differences under 50% off and 85% right in sign). RPBE met it. Trends between faces are barely tested. No measured case had a halogen, a precursor or a large ligand, or was on Mo or a silicide.", "In all 26 whole reactions that were checked against tabulated enthalpies (of metal halides, carbonyls and RuO₄), all four methods put the way from the gaseous precursor to the film too far uphill, by a mean 1.6 to 1.9 eV a molecule (47% to 57% of the mean size). Their spread doesn't show this error, and how it's shared among the steps is unknown.", "A random 162 steps were searched again on PET-MAD alone, about three times as hard and from another seed. In rev-vdW-DF2 its top was over 0.1 eV lower (about 14% of a typical barrier) in 24, and that much higher in 11. Only 10 of the lower ones were converged saddles that lead to the products, and those were at most 0.5 eV lower.", "As a test of the program alone, VASP made r²SCAN+rVV10 single points on the same structures for 1099 steps of smaller fragments without spin. Its barriers differed from our DFT code's by a mean 0.004 eV (0.6% of their mean size), and by at most 0.03."], "outcome": "The top is a saddle that was converged on DFT's forces, with a negative curvature along its mode. DFT relaxations from its two sides gave the structures before and after it. Those could stop at 0.05 eV/Å, so either may be a shelf and no true minimum.", "top_above_the_reactants_eV": {"rev-vdW-DF2": 1.28, "r²SCAN+rVV10": 1.37, "optB88-vdW": 1.23, "RPBE": 1.1, "range": "0.27 eV, 22% of their mean size (0.14 eV without RPBE)"}, "reaction_energy_eV": {"rev-vdW-DF2": -0.48, "r²SCAN+rVV10": -0.59, "optB88-vdW": -0.53, "RPBE": -0.73, "range": "0.25 eV, 43% of their mean size (0.11 eV without RPBE)", "signs": "agree"}, "rates": {"about": "By transition-state theory, at kT/h over the highest in free energy of the top and the two sides, with no tunnelling, diffusion or count of equivalent paths. Where two fragments meet, a constant is per site, and is to be multiplied by both coverages. The adsorbate's atoms vibrate harmonically on a rigid slab, with imaginary modes and those under 50 cm⁻¹ raised to that, which understates the entropy of what is loosely bound.", "°C": [200, 300, 400], "forward": {"rev-vdW-DF2_zero_point_change_to_the_top_eV": -0.01, "rev-vdW-DF2_prefactor_over_the_top_at_300_°C_per_s": "1.2e+13", "log10_rate_constant_per_s": {"rev-vdW-DF2": [-0.5, 1.9, 3.6], "r²SCAN+rVV10": [-1.4, 1.1, 2.9], "optB88-vdW": [0.1, 2.4, 4.0], "RPBE": [1.5, 3.5, 5.0], "range": [2.9, 2.4, 2.1], "range_without_RPBE": [1.5, 1.3, 1.1]}}, "backward": {"rev-vdW-DF2_zero_point_change_to_the_top_eV": -0.02, "rev-vdW-DF2_prefactor_over_the_top_at_300_°C_per_s": "5.1e+12", "log10_rate_constant_per_s": {"rev-vdW-DF2": [-5.8, -2.6, -0.3], "r²SCAN+rVV10": [-8.0, -4.4, -1.8], "optB88-vdW": [-5.9, -2.6, -0.3], "RPBE": [-6.6, -3.2, -0.8], "range": [2.2, 1.8, 1.5], "range_without_RPBE": [2.2, 1.8, 1.5]}}}, "in_rev-vdW-DF2": {"apart": {"Mo(cyclo[CCHCHCHCH])(CO)2(NO)*": "Mo to 6 Mo; C to 2 Mo (×3); C to 1 Mo (×2); C to 3 Mo; O to 1 Mo (×3); C to 4 Mo; N to 2 Mo", "Mo(CO)2(NO)*": "Mo to 6 Mo; C to 3 Mo; O to 2 Mo (×3); C to 4 Mo; N to 2 Mo", "cyclo[CCHCHCHCH]*": "C to 2 Mo; C to 1 Mo (×4)"}, "along_the_path": {"before": {"eV_against_the_top_on_the_structures_mesh": -1.11, "parting_Mo1–C2_Å": 2.28, "bonded": "Mo to 6 Mo; C to 2 Mo (×2); C to 1 Mo (×3); C to 3 Mo; O to 1 Mo (×2); C to 4 Mo; N to 2 Mo"}, "top": {"eV_against_the_top_on_the_structures_mesh": 0.0, "parting_Mo1–C2_Å": 3.29, "bonded": "Mo to 6 Mo; C to 2 Mo (×2); H to 1 Mo; C to 1 Mo (×3); C to 3 Mo (×2); O to 1 Mo (×3); N to 2 Mo"}, "after": {"eV_against_the_top_on_the_structures_mesh": -0.88, "parting_Mo1–C2_Å": 5.02, "bonded": "Mo to 6 Mo; C to 2 Mo; C to 1 Mo (×4); C to 3 Mo (×2); O to 1 Mo (×2); N to 2 Mo"}}, "at_the_top": {"bonds_to_the_slab_Å": {"Mo1–Mo(s)": [2.5, 2.79, 2.83, 2.93, 2.97, 3.08], "C2–Mo(s)": [2.25, 2.33], "C3–Mo(s)": [2.32, 2.34], "H4–Mo(s)": [2.15], "C5–Mo(s)": [2.38], "C7–Mo(s)": [2.38], "C9–Mo(s)": [2.33], "C11–Mo(s)": [2.3, 2.3, 2.58], "O12–Mo(s)": [2.14], "C13–Mo(s)": [2.1, 2.16, 2.54], "O14–Mo(s)": [2.43], "N15–Mo(s)": [2.01, 2.16], "O16–Mo(s)": [2.06]}, "own_bonds_Å": {"C2–C3": 1.47, "C3–C5": 1.44, "C5–C7": 1.42, "C2–C9": 1.46, "C7–C9": 1.43, "Mo1–C11": 2.08, "C11–O12": 1.3, "Mo1–C13": 2.41, "Mo1–O14": 2.16, "C13–O14": 1.32, "Mo1–N15": 2.09, "N15–O16": 1.36}, "bader_charge_e": -3.56, "bader_charges_e": {"Mo1": 0.94, "C2": -0.4, "C3": -0.3, "C5": -0.12, "C7": -0.16, "C9": -0.17, "C11": -0.07, "O12": -1.1, "C13": -0.12, "O14": -1.09, "N15": -0.62, "O16": -0.57}, "work_function_eV": {"clean": 4.46, "with_it": 4.56}, "d_band_centre_of_the_bonded_atoms_when_clean_eV": -0.19, "largest_move_of_a_slab_atom_Å": 0.29, "wavenumbers_cm-1": "70i 104 123 133 142 155 183 205 218 259 263 284 293 295 312 348 361 375 379 382 400 433 461 520 555 612 761 764 782 800 843 852 939 968 1009 1041 1066 1090 1153 1199 1222 1266 1336 1367 2710 3085 3111 3144", "structure_Å": "Mo1 0.00 0.00 0.83; C2 -2.30 2.24 1.54; C3 -3.38 3.17 1.91; H4 -4.44 2.89 2.12; C5 -2.83 4.42 2.38; H6 -3.39 5.29 2.69; C7 -1.41 4.27 2.41; H8 -0.70 4.99 2.82; C9 -1.10 2.94 1.96; H10 -0.09 2.55 1.98; C11 1.46 1.46 0.65; O12 2.19 2.37 1.22; C13 -2.19 -0.86 0.29; O14 -1.66 -1.24 1.43; N15 0.91 -1.74 1.55; O16 0.42 -2.89 2.08; Mo(s) 1.96 0.68 -1.45; Mo(s) -0.44 -0.68 -1.54; Mo(s) -2.44 1.08 -0.49; Mo(s) -0.12 2.33 -0.77; Mo(s) -0.34 -2.84 0.17; Mo(s) 2.26 -1.45 0.09; Mo(s) -2.12 4.00 0.15; Mo(s) -4.62 2.66 -0.01; Mo(s) 2.33 3.58 -0.53; Mo(s) -2.78 -2.00 -1.45"}}, "notes": ["Whatever has over nine atoms other than H is in a wider cell than the rest. Each energy is taken against its own cell's clean slab."], "doubts": ["Some of these results are doubtful; see the notes after them."], "notes_on_the_results": {"doubts": ["Mo(cyclo[CCHCHCHCH])(CO)2(NO)* has a ring that lies on the slab, and holds its Mo by only one carbon, so it's well on the way to splitting."]}, "run_times": ["a search for a fragment's poses with the learned potential PET-MAD (115 atoms): 1,474 s on 16 vCPUs (Intel Xeon).", "a search for a step's saddles with the learned potential PET-MAD, 2 runs (115 atoms): 3,280 to 5,169 s each on 16 vCPUs (AMD EPYC, Intel Xeon).", "rev-vdW-DF2 search for a saddle and its ends in our DFT code, with the learned potential PET-MAD choosing the steps, 2 runs (115 atoms): 1,772 to 8,621 s each on 16 vCPUs (AMD EPYC, Intel Xeon).", "rev-vdW-DF2 relaxation of a slab in our DFT code (99 atoms): 82 s on 16 vCPUs (AMD EPYC).", "rev-vdW-DF2 single point on a slab in our DFT code, with a search for lower electronic states, 3 runs (99 to 115 atoms): 57 to 974 s each on 16 vCPUs (AMD EPYC, Intel Xeon).", "r²SCAN+rVV10 single point on a slab in our DFT code, with a search for lower electronic states, 2 runs (99 to 115 atoms): 197 to 323 s each on 16 vCPUs (AMD EPYC).", "optB88-vdW single point on a slab in our DFT code, with a search for lower electronic states, 2 runs (99 to 115 atoms): 90 to 237 s each on 16 vCPUs (AMD EPYC, Intel Xeon).", "RPBE single point on a slab in our DFT code, with a search for lower electronic states, 2 runs (99 to 115 atoms): 51 to 62 s each on 16 vCPUs (AMD EPYC).", "searches for saddles and their ends with a learned potential, and not DFT (115 atoms): 40 s on one shared H100.", "rev-vdW-DF2 relaxation of a held top in our DFT code, with the learned potential PET-MAD choosing the steps (115 atoms): 597 s on 16 vCPUs (Intel Xeon).", "rev-vdW-DF2 force constants of an adsorbate by finite differences in our DFT code, 3 runs (115 atoms): 937 to 4,400 s each on 16 vCPUs (AMD EPYC, Intel Xeon)."]}